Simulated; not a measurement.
{"formula": "Sr3NpO6", "space_group": "R-3", "property": "refractive index and optical absorption", "method": {"name": "r²SCAN by independent particles, moved to HSE06's gap, without excitons, local fields, phonons or spin–orbit coupling", "program": "dft", "known_error": "We have no test on magnets, and in our tests on 54 other crystals with direct gaps over 1.2 eV, it missed the refractive index measured below the gap by 3% on average."}, "notes": ["In a magnet one shift for all transitions is crude, and those within an ion's own shell, which colour many such crystals, are missing. With Np, spin–orbit coupling could lower the edge by anything from almost nothing to about 1.2 eV, and no value from this spectrum is corrected for that. If p, d or f levels of Np form a band edge, spin–orbit coupling mixes them, which can brighten a weak or forbidden transition, though not one that parity forbids. r²SCAN misplaces the f levels of Np, so the transitions from or to them are unreliable.", "Spin–orbit coupling, which is left out, splits a partly filled f shell, and may change the gap and this spectrum markedly.", "The onsets share the error of HSE06's gap. We have no test on such magnets, and in our tests on four magnetic dioxides of actinides HSE06 missed the measured gap by 0.3 eV on average.", "Coordinates of k are in the reciprocal axes of the conventional cell.", "The remaining notes are on the crystal's structure and ground state.", "A partly filled 5f shell has several states in r²SCAN, and a calculation can end in one that is up to 0.1 eV per atom above the lowest, with another gap and another ranking of the magnetic orders.", "The ground state's moments on neptunium are the spins alone, without the orbital moments that spin–orbit coupling brings. The real moments on neptunium, and their order, may be quite different, or they may vanish.", "r²SCAN puts the filled 5f levels of neptunium too high and the empty ones too low, so the real gap may be much wider than r²SCAN's, as it was by 1.5 to 2 eV in our tests of three dioxides.", "With spin–orbit coupling a gap in r²SCAN is usually too narrow, so it needn't be nearer the real one than the gap without.", "r²SCAN can choose the wrong magnetic order, or give one to a crystal that really has none."], "caution": "The crystal's structure or ground state is in some doubt; see the notes after the results.", "structure": {"cell": {"a": 10.069, "c": 11.845}, "sites": [["Sr", "18f", 0.0381, 0.2678, 0.21], ["Np", "3a", 0, 0, 0], ["Np", "3b", 0, 0, 0.5], ["O", "18f", 0.0256, 0.1748, 0.8935], ["O", "18f", 0.0287, 0.1889, 0.408]], "relaxed_in": "r²SCAN", "starting_structure": "a calculated one from the Alexandria database"}, "values": {"refractive_index_at_long_wavelengths": 1.84, "electronic_permittivity": 3.38, "refractive_index_at_589_nm": 1.87, "refractive_index_at_589_nm_by_polarisation": {"across c": 1.88, "along c": 1.86}, "birefringence_at_long_wavelengths": 0.019, "birefringence_at_589_nm": 0.021, "abbe_number": 37, "onset_of_direct_absorption_at_1_per_μm_eV": 5.35, "onset_above_band_gap_eV": 0.94, "onset_of_direct_absorption_at_10_per_μm_eV": 5.48, "direct_absorption_at_589_nm_per_μm": 0, "efficiency_of_an_ideal_solar_cell_0.5_μm_thick_by_direct_absorption_percent": 0.0}, "ground_state": {"method": "r²SCAN", "program": "dft", "energy_above_hull_meV_per_atom": 0, "magnetic_order": "ferrimagnetic", "kind_of_order_is_decided_in_this_method": false}, "notes_on_the_results": {"notes": ["Every transition is moved up by 2.14 eV, which makes the least direct gap 4.42 eV, as in HSE06. That is also its band gap, to within 0.02 eV.", "The transition across r²SCAN's least direct gap, at the zone-boundary point k = (0.5, 0.5, 0), is forbidden or nearly so: its Kane energy 2|p|²/m is under 0.01 eV. The first transition at that point whose mean Kane energy is 1 eV or more lies 2.84 eV higher.", "Direct absorption that is under 1 per μm, but can still matter in a thick piece, begins at the least direct gap of 4.42 eV.", "Up to 11 eV, the mean ε₂, smoothed by 0.1 eV, has peaks of 3.3 at 5.8 eV and 4.5 at 8.3 eV.", "The remaining notes are on the crystal's structure and ground state.", "The magnetic order is undecided, since the lowest states are too close to rank with confidence. Its opposed Np moments are equal, as in an antiferromagnet, and it counts as ferrimagnetic only because no symmetry relates their sites."]}, "run_times": {"this_property": ["HSE06 single point with band energies, 2 runs (20 atoms, 3×3×3 k-mesh, bands at 3 k-points, spin-polarised): 2.3 to 3.8 min each on 16 vCPUs (AMD EPYC).", "PBEsol+U single point, 2 runs (20 atoms, 2×2×2 k-mesh, spin-polarised): 9 to 14 s each on 4 vCPUs.", "PBEsol+U search for the lowest filling of the orbitals (20 atoms, 2×2×2 k-mesh, spin-polarised, light settings): 13 s on 4 vCPUs (Intel Xeon 6975P-C).", "r²SCAN single point with independent-particle optics, 2 runs (20 atoms, 112 k-points, spin-polarised): 56 s (1 k-point for the optics, 85 empty bands) and 12 min (124 empty bands, k·p interpolation between the k-points) on 16 vCPUs (Intel Xeon).", "Together these used 5.2 vCPU-hours."]}}